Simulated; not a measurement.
{"formula": "Ni2Te3", "space_group": "R-3c", "property": "plasma frequency and Fermi velocity", "method": {"name": "r²SCAN", "program": "The DFT code and BoltzTraP2 26.3.1", "known_error": "In our tests on 28 metals, its plasma frequencies missed the measured ones by 13% in the median and were mostly too high, most of all in the magnets Fe and FeSn, at 1.7 and 2.6 times the measured."}, "notes": ["BoltzTraP2 interpolated the bands from 16269 irreducible k-points. The sums over the Fermi surface are at 300 K, without spin–orbit coupling. The plasma frequency is Drude's, unscreened. All electrons are taken to have one mean free path λ, which isn't calculated. Correlations that make electrons heavier are left out."], "structure": {"cell": {"a": 6.599, "c": 17.171}, "sites": [["Ni", "12c", 0, 0, 0.1522], ["Te", "18e", 0.3073, 0, 0.25]], "relaxed_in": "r²SCAN", "starting_structure": "a calculated one from the Open Quantum Materials Database"}, "values": {"plasma_frequency_eV": 4.06, "rms_fermi_velocity_1e5_m_per_s": 4.87, "resistivity_times_mean_free_path_1e-16_ohm_m2": 15.7, "lowest_plasma_frequency_eV": 3.88, "highest_plasma_frequency_eV": 4.39, "resistivity_times_mean_free_path_along_best_axis_1e-16_ohm_m2": 14.5, "resistivity_times_mean_free_path_along_worst_axis_1e-16_ohm_m2": 16.4}, "ground_state": {"method": "r²SCAN", "program": "dft", "energy_above_hull_meV_per_atom": 56, "magnetic_order": "none"}, "notes_on_the_results": {"notes": ["The plasma frequency is 3.88 eV in the ab plane and 4.39 along c, with a root mean square of 4.06. On their own k-mesh, these sums have 0.57 states per eV and atom at the Fermi level.", "The resistivity times λ is 16.4 × 10⁻¹⁶ Ω m² in the ab plane and 14.5 along c, with a harmonic mean of 15.7.", "The remaining notes are on the crystal's structure and ground state.", "Another structure of this formula, one built by analogy with a form of Pt₂Te₃, in space group R-3m, lies 22 meV per atom below the crystal."]}, "run_times": {"this_property": ["r²SCAN single point with band energies (10 atoms, 6×6×6 k-mesh, bands at 44 k-points): 30 s on 4 vCPUs (Intel Xeon).", "r²SCAN single point with band energies, 29 runs (10 atoms, 6×6×6 k-mesh): from 14 s (bands at 111 k-points) to 2.1 min (bands at 1,251 k-points) on 16 vCPUs, summing to 22 min.", "BoltzTraP2, band interpolation and Boltzmann transport, 5 runs (10 atoms, 6 bands): from 5 s (44 irreducible k-points) to 39 s (2,045 irreducible k-points) on 4 vCPUs (AMD EPYC), summing to 66 s.", "BoltzTraP2, band interpolation and Boltzmann transport, 2 runs (10 atoms, 6 bands): 2.1 min (5,761 irreducible k-points) and 17 min (16,269 irreducible k-points) on 32 vCPUs.", "Together these used 16 vCPU-hours."]}}